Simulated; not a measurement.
{"pair": "Sc–Rh", "atomic_numbers": [21, 45], "series": ["Short-range repulsion between Sc and another atom", "Short-range repulsion between Rh and another atom"], "about": "The energy of two neutral atoms as they're pushed together, over that of the separate atoms in the same method. It sets how an ion scatters and slows in plasma etching, sputtering and implantation. Each value is that of the lowest electronic state found with the nuclei at rest. A real collision can be too fast to stay in that state, and can eject electrons, and in a solid the neighbours change the last few eV.", "method": "All-electron calculations in PySCF, spin-unrestricted, with scalar relativity (spin-free X2C), Gaussian nuclei, density fitting and no spin–orbit coupling. The basis is Dyall's uncontracted all-electron triple-zeta one, to which we added even-tempered diffuse functions, and d and f functions in its gaps. It has no counterpoise correction. Of the functionals, r²SCAN is the main one, and only ωB97M-V has a term for dispersion.", "search": "At each distance r²SCAN searched the spins and the numbers of filled σ, π, δ and φ orbitals, in the like double-zeta basis, with real orbitals and the symmetry C2v. It moved one electron at a time, tried the neighbouring distances' configurations and orbitals, and tried opposite spins on the two atoms. The other methods ranked up to twelve of its configurations within 2 eV of its lowest, in that basis. Its own lowest few and each of theirs were then run in the triple-zeta basis, where each method gives its lowest. They all start from r²SCAN's orbitals, so they can miss a state that it puts higher or lacks, as where Hartree–Fock would part the two spins further, or slide into another of the same symmetry. No solution's stability was tested, so one may be a saddle point, and too high. For each free atom, up to eight within 2 eV were run in every method. A d-block atom was also run from every high-spin filling of its s and d orbitals, and of their hybrids. Under about 100 eV, Hartree–Fock then made a like search of its own for the pair, and gives the lower of its two results. MP2 and CCSD(T) weren't run on that search's states.", "correlated_methods": "CCSD(T) is unrestricted MP2 in the triple-zeta basis, plus the difference between CCSD(T) and MP2 in the double-zeta one, without its highest empty orbitals. For the pair it's the lowest over the configurations that are lowest in r²SCAN, ωB97M-V or MP2. A run with an amplitude over 0.6 has broken down, and isn't counted, for the pair or for an atom. CCSD(T) also needs the same Hartree–Fock determinant in both bases. So under 100 eV it isn't given where a jump in the difference between their MP2 correlation energies suggests otherwise, as at about 0.2% of points. MP2 and CCSD(T) correlate the outer 28 of the 66 electrons, and are given only at distances where a gap still lies between those and the rest. In MP2 tests of four heavy pairs that freeze shallow shells, that raised the repulsion by up to 4% at 20 to 110 eV, and by up to 16% at a few eV.", "formulas": "ZBL, Kr–C and Molière aren't calculations of this pair. They're the general screened Coulomb formulas that simulators of sputtering and implantation use, with the last two on Firsov's screening length, as in SDTrimSP's manual (Mutzke et al., report IPP 2019-02).", "numerical_checks": "A sample of 89 pairs was searched again, about twice as widely. Atoms with open d shells are the hardest to search, and there is one such atom in 39 of those pairs, and two in 14. Of the sample's 1845 distances, the second search was over 0.05 eV lower at 5 (at worst by 0.08 eV, for Mg–La at 2.2 Å, or 4% of its energy of 2.11 eV), and the first at 4 (at worst by 0.12 eV, for Br–Zr at 2 Å, or 7.1% of its energy of -1.67 eV). At 24 test geometries of 12 pairs, a much finer grid, exact integrals on the same density, and dropping fewer nearly dependent functions each moved r²SCAN's repulsion by at most 0.004 eV, and at most 0.7%.", "lab_check": "This sort of pair hasn't been checked against measurements, which we have only for pairs of noble gases. Pairs of noble gases missed our check against 26 curves of 14 pairs, which were fitted to the scattering of fast beams between 1954 and 1974, and mostly come from one review (Leonas, Sov. Phys. Usp. 15, 266 (1973)). At the middles of those curves, from 0.4 to 78 eV, r²SCAN's closest approach is off by a mean 5.4% (the mark was 5%, the signed mean is +3.7% and the worst 13%), CCSD(T)'s by 5.4% and the ZBL formula's by 9.7%. In its changes between pairs, of a mean 0.61 Å, r²SCAN is off by 21% (the mark was a third), with the right sign in 219 of the 222 over 0.1 Å.", "doubts": ["Some of these results are doubtful; see the notes after them."], "free_atoms_in_r²SCAN": {"Sc": {"spin": 1, "highest_filled_level_eV": -3.69}, "Rh": {"spin": 3, "highest_filled_level_eV": -4.94, "spin_in_other_methods": {"LDA": 1, "MP2": 1}}}, "energies_eV": [{"distance_Å": 0.25, "r²SCAN": 9780.9, "LDA": 9757.6, "PBE0": 9776.1, "ωB97M-V": 9781.4, "Hartree–Fock": 9793.0, "ZBL": 9878.4, "Kr–C": 9695.8, "Molière": 9704.4}, {"distance_Å": 0.3, "r²SCAN": 6519.5, "LDA": 6498.7, "PBE0": 6516.8, "ωB97M-V": 6520.9, "Hartree–Fock": 6537.6, "MP2": 6529.0, "CCSD(T)": 6530.9, "ZBL": 6405.1, "Kr–C": 6327.9, "Molière": 6559.1}, {"distance_Å": 0.35, "r²SCAN": 4377.0, "LDA": 4360.6, "PBE0": 4374.7, "ωB97M-V": 4377.9, "Hartree–Fock": 4387.9, "MP2": 4381.3, "CCSD(T)": 4383.3, "ZBL": 4335.0, "Kr–C": 4300.7, "Molière": 4639.5}, {"distance_Å": 0.4, "r²SCAN": 3050.7, "LDA": 3037.7, "PBE0": 3049.1, "ωB97M-V": 3051.4, "Hartree–Fock": 3059.9, "MP2": 3053.4, "CCSD(T)": 3055.1, "ZBL": 3033.8, "Kr–C": 3014.9, "Molière": 3388.4}, {"distance_Å": 0.45, "r²SCAN": 2196.2, "LDA": 2184.9, "PBE0": 2195.3, "ωB97M-V": 2197.3, "Hartree–Fock": 2205.6, "MP2": 2198.5, "CCSD(T)": 2200.4, "ZBL": 2181.2, "Kr–C": 2166.6, "Molière": 2532.4}, {"distance_Å": 0.5, "r²SCAN": 1619.2, "LDA": 1609.0, "PBE0": 1618.4, "ωB97M-V": 1620.5, "Hartree–Fock": 1627.0, "MP2": 1621.5, "CCSD(T)": 1623.1, "ZBL": 1603.1, "Kr–C": 1589.4, "Molière": 1925.2}, {"distance_Å": 0.6, "r²SCAN": 928.7, "LDA": 921.1, "PBE0": 928.2, "ωB97M-V": 930.0, "Hartree–Fock": 935.6, "MP2": 930.4, "CCSD(T)": 931.8, "ZBL": 912.0, "Kr–C": 899.1, "Molière": 1153.4}, {"distance_Å": 0.7, "r²SCAN": 529.2, "LDA": 522.6, "PBE0": 528.6, "ωB97M-V": 529.7, "Hartree–Fock": 535.7, "MP2": 528.8, "CCSD(T)": 530.8, "ZBL": 546.7, "Kr–C": 535.6, "Molière": 714.2}, {"distance_Å": 0.8, "r²SCAN": 299.8, "LDA": 294.7, "PBE0": 299.5, "ωB97M-V": 300.4, "Hartree–Fock": 305.6, "MP2": 299.0, "CCSD(T)": 301.0, "ZBL": 340.6, "Kr–C": 331.8, "Molière": 452.2}, {"distance_Å": 0.9, "r²SCAN": 173.9, "LDA": 169.8, "PBE0": 173.9, "ωB97M-V": 174.7, "Hartree–Fock": 179.7, "MP2": 173.0, "CCSD(T)": 175.1, "ZBL": 218.7, "Kr–C": 211.6, "Molière": 291.1}, {"distance_Å": 1.0, "r²SCAN": 102.8, "LDA": 99.23, "PBE0": 102.9, "ωB97M-V": 103.6, "Hartree–Fock": 108.8, "MP2": 101.7, "CCSD(T)": 103.9, "ZBL": 143.9, "Kr–C": 138.1, "Molière": 189.8}, {"distance_Å": 1.1, "r²SCAN": 60.57, "LDA": 57.32, "PBE0": 60.81, "ωB97M-V": 61.48, "Hartree–Fock": 66.85, "MP2": 59.29, "CCSD(T)": 61.64, "ZBL": 96.73, "Kr–C": 91.62, "Molière": 125.0}, {"distance_Å": 1.2, "r²SCAN": 34.52, "LDA": 31.43, "PBE0": 34.85, "ωB97M-V": 35.5, "Hartree–Fock": 40.94, "MP2": 32.96, "CCSD(T)": 35.48, "ZBL": 66.21, "Kr–C": 61.61, "Molière": 83.01}, {"distance_Å": 1.3, "r²SCAN": 18.18, "LDA": 15.23, "PBE0": 18.61, "ωB97M-V": 19.25, "Hartree–Fock": 24.58, "MP2": 16.35, "CCSD(T)": 19.04, "ZBL": 46.09, "Kr–C": 41.87, "Molière": 55.51}, {"distance_Å": 1.4, "r²SCAN": 8.038, "LDA": 5.203, "PBE0": 8.562, "ωB97M-V": 9.189, "Hartree–Fock": 14.44, "MP2": 5.997, "CCSD(T)": 8.804, "ZBL": 32.58, "Kr–C": 28.69, "Molière": 37.35}, {"distance_Å": 1.5, "r²SCAN": 1.888, "LDA": -0.826, "PBE0": 2.502, "ωB97M-V": 3.117, "Hartree–Fock": 8.368, "MP2": -0.244, "CCSD(T)": 2.574, "ZBL": 23.35, "Kr–C": 19.8, "Molière": 25.25}, {"distance_Å": 1.6, "r²SCAN": -1.704, "LDA": -4.31, "PBE0": -1.024, "ωB97M-V": -0.43, "Hartree–Fock": 4.895, "MP2": -3.791, "CCSD(T)": -1.1, "ZBL": 16.95, "Kr–C": 13.73, "Molière": 17.15}, {"distance_Å": 1.8, "r²SCAN": -4.681, "LDA": -7.112, "PBE0": -3.936, "ωB97M-V": -3.413, "Hartree–Fock": 2.012, "MP2": -6.456, "CCSD(T)": -4.231, "ZBL": 9.252, "Kr–C": 6.699, "Molière": 8.003}], "closest_approach": {"about": "The turning point of a head-on collision with that energy in the centre-of-mass frame, by interpolating each method's energies.", "values": [{"energy_eV": 1, "distance_Å": {"r²SCAN": 1.52, "LDA": 1.464, "PBE0": 1.535, "ωB97M-V": 1.552, "MP2": 1.475, "CCSD(T)": 1.536, "ZBL": 2.651, "Kr–C": 2.347, "Molière": 2.361}, "formulas'_errors_in_%_of_r²SCAN's_distance": {"ZBL": 74.4, "Kr–C": 54.4, "Molière": 55.3}, "of_the_methods_but_Hartree–Fock": {"spread_in_%_of_r²SCAN's_distance": 5.8, "against_ZBL": "all stop the atoms closer together"}}, {"energy_eV": 3, "distance_Å": {"r²SCAN": 1.477, "LDA": 1.431, "PBE0": 1.489, "ωB97M-V": 1.503, "Hartree–Fock": 1.704, "MP2": 1.441, "CCSD(T)": 1.491, "ZBL": 2.21, "Kr–C": 2.029, "Molière": 2.062}, "formulas'_errors_in_%_of_r²SCAN's_distance": {"ZBL": 49.6, "Kr–C": 37.3, "Molière": 39.6}, "of_the_methods_but_Hartree–Fock": {"spread_in_%_of_r²SCAN's_distance": 4.9, "against_ZBL": "all stop the atoms closer together"}}, {"energy_eV": 10, "distance_Å": {"r²SCAN": 1.376, "LDA": 1.346, "PBE0": 1.382, "ωB97M-V": 1.39, "Hartree–Fock": 1.467, "MP2": 1.355, "CCSD(T)": 1.385, "ZBL": 1.774, "Kr–C": 1.688, "Molière": 1.741}, "formulas'_errors_in_%_of_r²SCAN's_distance": {"ZBL": 28.9, "Kr–C": 22.6, "Molière": 26.5}, "of_the_methods_but_Hartree–Fock": {"spread_in_%_of_r²SCAN's_distance": 3.2, "against_ZBL": "all stop the atoms closer together"}}, {"energy_eV": 30, "distance_Å": {"r²SCAN": 1.223, "LDA": 1.207, "PBE0": 1.225, "ωB97M-V": 1.229, "Hartree–Fock": 1.261, "MP2": 1.215, "CCSD(T)": 1.228, "ZBL": 1.424, "Kr–C": 1.388, "Molière": 1.456}, "formulas'_errors_in_%_of_r²SCAN's_distance": {"ZBL": 16.4, "Kr–C": 13.5, "Molière": 19.0}, "of_the_methods_but_Hartree–Fock": {"spread_in_%_of_r²SCAN's_distance": 1.8, "against_ZBL": "all stop the atoms closer together"}}, {"energy_eV": 100, "distance_Å": {"r²SCAN": 1.005, "LDA": 0.999, "PBE0": 1.006, "ωB97M-V": 1.007, "Hartree–Fock": 1.017, "MP2": 1.003, "CCSD(T)": 1.007, "ZBL": 1.091, "Kr–C": 1.078, "Molière": 1.154}, "formulas'_errors_in_%_of_r²SCAN's_distance": {"ZBL": 8.6, "Kr–C": 7.3, "Molière": 14.8}, "of_the_methods_but_Hartree–Fock": {"spread_in_%_of_r²SCAN's_distance": 0.9, "against_ZBL": "all stop the atoms closer together"}}, {"energy_eV": 300, "distance_Å": {"r²SCAN": 0.8, "LDA": 0.797, "PBE0": 0.8, "ωB97M-V": 0.8, "Hartree–Fock": 0.803, "MP2": 0.799, "CCSD(T)": 0.801, "ZBL": 0.828, "Kr–C": 0.822, "Molière": 0.893}, "formulas'_errors_in_%_of_r²SCAN's_distance": {"ZBL": 3.5, "Kr–C": 2.8, "Molière": 11.7}, "of_the_methods_but_Hartree–Fock": {"spread_in_%_of_r²SCAN's_distance": 0.5, "against_ZBL": "all stop the atoms closer together"}}, {"energy_eV": 1000, "distance_Å": {"r²SCAN": 0.587, "LDA": 0.585, "PBE0": 0.587, "ωB97M-V": 0.587, "Hartree–Fock": 0.588, "MP2": 0.587, "CCSD(T)": 0.587, "ZBL": 0.583, "Kr–C": 0.581, "Molière": 0.629}, "formulas'_errors_in_%_of_r²SCAN's_distance": {"ZBL": -0.6, "Kr–C": -1.0, "Molière": 7.3}, "of_the_methods_but_Hartree–Fock": {"spread_in_%_of_r²SCAN's_distance": 0.3, "against_ZBL": "all stop the atoms farther apart"}}, {"energy_eV": 3000, "distance_Å": {"r²SCAN": 0.4024, "LDA": 0.4018, "PBE0": 0.4024, "ωB97M-V": 0.4025, "Hartree–Fock": 0.4029, "MP2": 0.4026, "CCSD(T)": 0.4027, "ZBL": 0.4016, "Kr–C": 0.4007, "Molière": 0.4205}, "formulas'_errors_in_%_of_r²SCAN's_distance": {"ZBL": -0.2, "Kr–C": -0.4, "Molière": 4.5}, "of_the_methods_but_Hartree–Fock": {"spread_in_%_of_r²SCAN's_distance": 0.2, "against_ZBL": "all stop the atoms farther apart"}}]}, "momentum_transfer_cross_section": {"about": "The classical scattering integral of 1 − cos θ over the impact area, at that energy in the centre-of-mass frame, by our own quadrature. A calculated curve counts only where it's positive, so the pair's attraction is left out. The nuclear stopping is the energy that the moving atom loses to one at rest, integrated over the impact area, and so is that area times half its loss in a head-on collision. It's for the elements' mean masses, and leaves out electronic stopping.", "values": [{"energy_eV": 100, "area_Å²": {"r²SCAN": 3.65, "LDA": 3.59, "PBE0": 3.65, "ωB97M-V": 3.66, "MP2": 3.63, "CCSD(T)": 3.67, "ZBL": 4.4, "Kr–C": 4.28, "Molière": 4.83}, "formulas'_errors_in_%_of_r²SCAN's_area": {"ZBL": 20.6, "Kr–C": 17.2, "Molière": 32.4}, "nuclear_stopping": {"Sc on Rh": {"energy_in_the_laboratory_eV": 144, "eV_Å²": {"r²SCAN": 222.0, "ZBL": 268.0}}, "Rh on Sc": {"energy_in_the_laboratory_eV": 329, "eV_Å²": {"r²SCAN": 508.0, "ZBL": 613.0}}}}, {"energy_eV": 300, "area_Å²": {"r²SCAN": 2.37, "LDA": 2.35, "PBE0": 2.37, "ωB97M-V": 2.37, "MP2": 2.37, "CCSD(T)": 2.38, "ZBL": 2.61, "Kr–C": 2.57, "Molière": 3.0}, "formulas'_errors_in_%_of_r²SCAN's_area": {"ZBL": 10.0, "Kr–C": 8.3, "Molière": 26.7}, "nuclear_stopping": {"Sc on Rh": {"energy_in_the_laboratory_eV": 431, "eV_Å²": {"r²SCAN": 432.0, "ZBL": 476.0}}, "Rh on Sc": {"energy_in_the_laboratory_eV": 987, "eV_Å²": {"r²SCAN": 990.0, "ZBL": 1090.0}}}}, {"energy_eV": 1000, "area_Å²": {"r²SCAN": 1.34, "LDA": 1.33, "PBE0": 1.34, "ωB97M-V": 1.34, "MP2": 1.34, "CCSD(T)": 1.34, "ZBL": 1.35, "Kr–C": 1.33, "Molière": 1.58}, "formulas'_errors_in_%_of_r²SCAN's_area": {"ZBL": 0.5, "Kr–C": -0.5, "Molière": 18.0}, "nuclear_stopping": {"Sc on Rh": {"energy_in_the_laboratory_eV": 1437, "eV_Å²": {"r²SCAN": 815.0, "ZBL": 819.0}}, "Rh on Sc": {"energy_in_the_laboratory_eV": 3289, "eV_Å²": {"r²SCAN": 1870.0, "ZBL": 1870.0}}}}, {"energy_eV": 3000, "area_Å²": {"r²SCAN": 0.679, "LDA": 0.677, "PBE0": 0.679, "ωB97M-V": 0.679, "MP2": 0.68, "CCSD(T)": 0.68, "ZBL": 0.67, "Kr–C": 0.667, "Molière": 0.762}, "formulas'_errors_in_%_of_r²SCAN's_area": {"ZBL": -1.3, "Kr–C": -1.8, "Molière": 12.3}, "nuclear_stopping": {"Sc on Rh": {"energy_in_the_laboratory_eV": 4311, "eV_Å²": {"r²SCAN": 1240.0, "ZBL": 1220.0}}, "Rh on Sc": {"energy_in_the_laboratory_eV": 9867, "eV_Å²": {"r²SCAN": 2830.0, "ZBL": 2800.0}}}}]}, "electronic_states": {"about": "In r²SCAN. The screening is the energy as a share of the bare nuclei's repulsion. The spin is the excess of electrons with one spin over those with the other, or 2S. Where S² is well over S(S + 1), the determinant mixes several spin states, and its spin needn't be the true ground state's. Other methods' spins are given where their lowest configuration's differs. A dipole is positive if the second atom's end is. The next configuration's energy is over the lowest's, and is given only where one that was run lies within 1 eV. It has to differ in its numbers of σ, π, δ or φ electrons, or of doubly filled orbitals.", "values": [{"distance_Å": 0.25, "screening": 0.18, "electrons": "26 σ, 28 π, 12 δ", "spin": 0, "S²": 0.0, "highest_filled_level_eV": -7.83, "dipole_D": 1.89, "starts_tried": 5}, {"distance_Å": 0.3, "screening": 0.144, "electrons": "26 σ, 28 π, 12 δ", "spin": 0, "S²": 0.0, "highest_filled_level_eV": -7.13, "dipole_D": 1.98, "starts_tried": 11}, {"distance_Å": 0.35, "screening": 0.113, "electrons": "26 σ, 28 π, 12 δ", "spin": 0, "S²": 0.0, "highest_filled_level_eV": -5.38, "dipole_D": 0.28, "spin_in_other_methods": {"Hartree–Fock": 2}, "next_configuration_eV": 0.07, "starts_tried": 19}, {"distance_Å": 0.4, "screening": 0.0897, "electrons": "28 σ, 28 π, 10 δ", "spin": 2, "S²": 2.01, "highest_filled_level_eV": -5.25, "dipole_D": -3.03, "next_configuration_eV": 0.18, "starts_tried": 16}, {"distance_Å": 0.45, "screening": 0.0726, "electrons": "28 σ, 28 π, 10 δ", "spin": 0, "S²": 1.01, "highest_filled_level_eV": -3.24, "dipole_D": -4.57, "spin_in_other_methods": {"LDA": 2, "PBE0": 2, "ωB97M-V": 2, "Hartree–Fock": 2, "MP2": 2, "CCSD(T)": 2}, "next_configuration_eV": 0.88, "starts_tried": 22}, {"distance_Å": 0.5, "screening": 0.0595, "electrons": "28 σ, 28 π, 10 δ", "spin": 0, "S²": 1.01, "highest_filled_level_eV": -1.58, "dipole_D": -4.73, "spin_in_other_methods": {"LDA": 2, "PBE0": 2, "ωB97M-V": 2, "Hartree–Fock": 2, "MP2": 2, "CCSD(T)": 2}, "next_configuration_eV": 0.25, "starts_tried": 22}, {"distance_Å": 0.6, "screening": 0.041, "electrons": "28 σ, 30 π, 8 δ", "spin": 2, "S²": 2.01, "highest_filled_level_eV": -3.08, "dipole_D": -2.5, "next_configuration_eV": 0.55, "starts_tried": 18}, {"distance_Å": 0.7, "screening": 0.0272, "electrons": "30 σ, 28 π, 8 δ", "spin": 0, "S²": 0.0, "highest_filled_level_eV": -3.77, "dipole_D": -1.38, "starts_tried": 11}, {"distance_Å": 0.8, "screening": 0.0176, "electrons": "30 σ, 28 π, 8 δ", "spin": 0, "S²": 0.0, "highest_filled_level_eV": -3.99, "dipole_D": -1.48, "starts_tried": 9}, {"distance_Å": 0.9, "screening": 0.0115, "electrons": "30 σ, 28 π, 8 δ", "spin": 0, "S²": 0.0, "highest_filled_level_eV": -3.88, "dipole_D": -2.51, "starts_tried": 8}, {"distance_Å": 1.0, "screening": 0.00755, "electrons": "30 σ, 28 π, 8 δ", "spin": 0, "S²": 0.0, "highest_filled_level_eV": -3.71, "dipole_D": -3.47, "starts_tried": 8}, {"distance_Å": 1.1, "screening": 0.0049, "electrons": "30 σ, 28 π, 8 δ", "spin": 0, "S²": 0.0, "highest_filled_level_eV": -3.57, "dipole_D": -4.02, "starts_tried": 8}, {"distance_Å": 1.2, "screening": 0.00304, "electrons": "30 σ, 28 π, 8 δ", "spin": 0, "S²": 0.0, "highest_filled_level_eV": -3.53, "dipole_D": -4.05, "starts_tried": 8}, {"distance_Å": 1.3, "screening": 0.00174, "electrons": "30 σ, 28 π, 8 δ", "spin": 0, "S²": 0.0, "highest_filled_level_eV": -3.57, "dipole_D": -3.72, "starts_tried": 12}, {"distance_Å": 1.4, "screening": 0.000827, "electrons": "30 σ, 28 π, 8 δ", "spin": 0, "S²": 0.0, "highest_filled_level_eV": -3.65, "dipole_D": -3.28, "next_configuration_eV": 0.93, "starts_tried": 12}, {"distance_Å": 1.5, "screening": 0.000208, "electrons": "30 σ, 28 π, 8 δ", "spin": 0, "S²": 0.05, "highest_filled_level_eV": -3.76, "dipole_D": -2.78, "next_configuration_eV": 0.95, "starts_tried": 12}, {"distance_Å": 1.6, "screening": -0.0002, "electrons": "30 σ, 28 π, 8 δ", "spin": 0, "S²": 0.0, "highest_filled_level_eV": -3.91, "dipole_D": -2.58, "starts_tried": 12}, {"distance_Å": 1.8, "screening": -0.000619, "electrons": "30 σ, 28 π, 8 δ", "spin": 0, "S²": 0.0, "highest_filled_level_eV": -4.18, "dipole_D": -2.3, "starts_tried": 14}]}, "convergence_with_the_basis": [{"distance_Å": 0.4, "r²SCAN_eV": {"double_zeta": 3081.2, "triple_zeta": 3050.7, "quadruple_zeta": 3047.5}, "triple_over_quadruple_in_%": 0.1}, {"distance_Å": 0.8, "r²SCAN_eV": {"double_zeta": 306.9, "triple_zeta": 299.8, "quadruple_zeta": 298.9}, "triple_over_quadruple_in_%": 0.3}, {"distance_Å": 1.2, "r²SCAN_eV": {"double_zeta": 36.7, "triple_zeta": 34.52, "quadruple_zeta": 34.33}, "triple_over_quadruple_in_%": 0.5}, {"distance_Å": 1.5, "r²SCAN_eV": {"double_zeta": 2.49, "triple_zeta": 1.888, "quadruple_zeta": 1.852}, "triple_over_quadruple_in_%": 1.9}], "against_VASP": {"about": "How close VASP's PAW files can come. These are other runs than those above: r²SCAN without spin and with Fermi smearing of 0.3 eV, for the pair and its atoms, so that both codes treat spin and occupations alike. The values are free energies. VASP had its PBE-made files, a cubic box of 11 Å and the stated cutoff. Its error is against PySCF with all electrons, and includes those of its frozen cores, its overlapping spheres, its cutoff and its box, and that of PySCF's basis. The box's reached 3.5% in tests with Cs, at 3 eV. VASP's error is given as a percentage only where the all-electron repulsion is over 3 eV. A null is a run that didn't converge or finish, as VASP's may not where its spheres overlap far.", "values": [{"distance_Å": 0.9, "all_electrons_eV": 173.7, "VASP_eV": {"Sc and Rh at 400 eV": 17.61, "Sc_sv and Rh_pv at 400 eV": 260.2, "Sc_sv_GW and Rh_sv_GW at 900 eV": 207.3}, "error_in_%": {"Sc and Rh at 400 eV": -89.9, "Sc_sv and Rh_pv at 400 eV": 49.8, "Sc_sv_GW and Rh_sv_GW at 900 eV": 19.3}}, {"distance_Å": 1.0, "all_electrons_eV": 102.6, "VASP_eV": {"Sc and Rh at 400 eV": 6.66, "Sc_sv and Rh_pv at 400 eV": 156.5, "Sc_sv_GW and Rh_sv_GW at 900 eV": 118.9}, "error_in_%": {"Sc and Rh at 400 eV": -93.5, "Sc_sv and Rh_pv at 400 eV": 52.6, "Sc_sv_GW and Rh_sv_GW at 900 eV": 16.0}}, {"distance_Å": 1.1, "all_electrons_eV": 60.33, "VASP_eV": {"Sc and Rh at 400 eV": 0.507, "Sc_sv and Rh_pv at 400 eV": 91.88, "Sc_sv_GW and Rh_sv_GW at 900 eV": 67.09}, "error_in_%": {"Sc and Rh at 400 eV": -99.2, "Sc_sv and Rh_pv at 400 eV": 52.3, "Sc_sv_GW and Rh_sv_GW at 900 eV": 11.2}}, {"distance_Å": 1.2, "all_electrons_eV": 34.26, "VASP_eV": {"Sc and Rh at 400 eV": -2.417, "Sc_sv and Rh_pv at 400 eV": 52.26, "Sc_sv_GW and Rh_sv_GW at 900 eV": 36.98}, "error_in_%": {"Sc and Rh at 400 eV": -107.1, "Sc_sv and Rh_pv at 400 eV": 52.6, "Sc_sv_GW and Rh_sv_GW at 900 eV": 8.0}}, {"distance_Å": 1.3, "all_electrons_eV": 17.92, "VASP_eV": {"Sc and Rh at 400 eV": -3.654, "Sc_sv and Rh_pv at 400 eV": 27.86, "Sc_sv_GW and Rh_sv_GW at 900 eV": 18.98}, "error_in_%": {"Sc and Rh at 400 eV": -120.4, "Sc_sv and Rh_pv at 400 eV": 55.5, "Sc_sv_GW and Rh_sv_GW at 900 eV": 5.9}}, {"distance_Å": 1.4, "all_electrons_eV": 7.776, "VASP_eV": {"Sc and Rh at 400 eV": -4.242, "Sc_sv and Rh_pv at 400 eV": 13.18, "Sc_sv_GW and Rh_sv_GW at 900 eV": 8.095}, "error_in_%": {"Sc and Rh at 400 eV": -154.6, "Sc_sv and Rh_pv at 400 eV": 69.5, "Sc_sv_GW and Rh_sv_GW at 900 eV": 4.1}}, {"distance_Å": 1.5, "all_electrons_eV": 1.637, "VASP_eV": {"Sc and Rh at 400 eV": -4.774, "Sc_sv and Rh_pv at 400 eV": 4.618, "Sc_sv_GW and Rh_sv_GW at 900 eV": 1.675}}, {"distance_Å": 1.6, "all_electrons_eV": -1.944, "VASP_eV": {"Sc and Rh at 400 eV": -5.394, "Sc_sv and Rh_pv at 400 eV": -0.243, "Sc_sv_GW and Rh_sv_GW at 900 eV": -1.974}}, {"distance_Å": 1.8, "all_electrons_eV": -4.907, "VASP_eV": {"Sc and Rh at 400 eV": -6.082, "Sc_sv and Rh_pv at 400 eV": -4.331, "Sc_sv_GW and Rh_sv_GW at 900 eV": -4.924}}, {"distance_Å": 2.0, "all_electrons_eV": -5.311, "VASP_eV": {"Sc and Rh at 400 eV": -5.807, "Sc_sv and Rh_pv at 400 eV": -5.128, "Sc_sv_GW and Rh_sv_GW at 900 eV": -5.314}}, {"distance_Å": 2.2, "all_electrons_eV": -4.811, "VASP_eV": {"Sc and Rh at 400 eV": -5.048, "Sc_sv and Rh_pv at 400 eV": -4.747, "Sc_sv_GW and Rh_sv_GW at 900 eV": -4.806}}]}, "notes_on_the_results": {"doubts": ["At 1.3, 1.4, 1.5, 1.6, 1.8 Å MP2 is over 1.5 eV and over 10% from CCSD(T), so its second order isn't enough there."]}, "run_times": ["a free atom's levels in PySCF, in r²SCAN and then Hartree–Fock, to choose its frozen core, 2 runs (1 atoms): 15 to 23 s each on 16 vCPUs (AMD EPYC).", "all-electron runs of a free atom in PySCF: a search of its configurations in r²SCAN, and then LDA, PBE0, ωB97M-V, Hartree–Fock, MP2 and CCSD(T), 2 runs (1 atoms): 42 to 159 s each on 16 vCPUs (AMD EPYC, Intel Xeon).", "all-electron runs of the pair at each distance in PySCF: a search of its configurations in r²SCAN, and then LDA, PBE0, ωB97M-V, Hartree–Fock, MP2 and CCSD(T) (2 atoms): 5,236 s on 32 vCPUs (Intel Xeon).", "a search of the pair's configurations, in all-electron Hartree–Fock in PySCF (2 atoms): 1,179 s on 16 vCPUs (AMD EPYC).", "all-electron runs of a free atom in PySCF, from each high-spin filling of its s and d orbitals: r²SCAN, LDA, PBE0, ωB97M-V, Hartree–Fock, MP2 and CCSD(T), 2 runs (1 atoms): 57 to 159 s each on 16 vCPUs (AMD EPYC).", "all-electron r²SCAN single points without spin in PySCF, of the pair and its atoms (2 atoms): 253 s on 16 vCPUs (Intel Xeon)."]}